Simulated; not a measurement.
{"formula": "Ba3Si6O9N4", "space_group": "P3", "property": "surface energy and band edges", "of": {"face": "(1 0 -1 0)", "terminations": ["O, with SiO at 0.21 Å beneath it as cut", "Si, with N at 0.16 Å beneath it as cut"]}, "method": {"name": "r²SCAN on a slab, with HSE06 for the band edges that are marked so", "program": "dft", "known_error": "In our tests on ten faces, ionisation energies were on average 0.4 eV off in HSE06 and 0.8 in r²SCAN, and up to 1.1 and 1.7 too low (MgO), and seven faces' affinities 0.3 and 0.4 eV off on average, and up to 0.9 and 1.2; the surface energy is untested."}, "notes": ["The band edges are the crystal's own, and leave out the face's states in the gap, which either side may hold.", "The cut breaks 10.1 Ba–O (2.70 to 3.32 Å) and 4.1 Si–N (1.74 Å) bonds per nm², besides 2.0 Ba–N (3.42 Å) contacts, for the two new faces together.", "The slab's two sides differ, so its energy and stress are their means, and any pair of numbers is in the order of the terminations.", "The slab is bare and stoichiometric. A learned potential (PET-OMat) chose its cut and starting positions, from which r²SCAN relaxed it, with its middle held. A reconstruction may have been missed.", "The remaining notes are on the crystal's structure and ground state.", "The gap in r²SCAN is typically 20 to 30% too narrow, by our tests."], "caution": "Some of these results are doubtful; see the notes after them.", "structure": {"cell": {"a": 7.256, "c": 6.796}, "sites": [["Ba", "1a", 0, 0, 0], ["Ba", "1b", "1/3", "2/3", 0.1277], ["Ba", "1c", "2/3", "1/3", 0.1891], ["Si", "3d", 0.0403, 0.7868, 0.4843], ["Si", "3d", 0.451, 0.0738, 0.6962], ["O", "3d", 0.0097, 0.7205, 0.257], ["O", "3d", 0.1188, 0.4107, 0.5447], ["O", "3d", 0.3924, 0.016, 0.9226], ["N", "1a", 0, 0, 0.5333], ["N", "3d", 0.4251, 0.2942, 0.6319]], "relaxed_in": "r²SCAN", "starting_structure": "a calculated one from the Materials Project", "slab": {"atoms": 66, "thickness_A": 18.9, "surface_cell": {"a": 6.8, "b": 7.26, "gamma": 90.0}}}, "values": {"mean_surface_energy_J_per_m2": 1.36, "ionisation_energy_eV": [6.19, 5.92], "electron_affinity_eV": [1.07, 0.8], "ionisation_energy_hse06_eV": [6.87, 6.59], "electron_affinity_hse06_eV": [0.83, 0.54], "filled_surface_states_above_valence_top_eV": 0.69, "empty_surface_states_below_conduction_bottom_eV": 1.12, "mean_tensile_surface_stress_averaged_over_directions_N_per_m": 0.8, "outer_atoms_move_out_from_slab_middle_A": [{"O": 0.01}, {"Si": -0.27}]}, "ground_state": {"method": "r²SCAN", "program": "dft", "energy_above_hull_meV_per_atom": 0, "magnetic_order": "none"}, "notes_on_the_results": {"notes": ["The face's states suggest that broken Si–N bonds are left dangling, and a face that rebonds can have a far lower energy and other band edges."]}, "run_times": {"this_property": ["The learned potential PET-OMat, first guess at the structure, which DFT may not use (22 atoms): 12 s on 4 vCPUs (AMD EPYC).", "The learned potential PET-OMat, screening and relaxations of candidate slabs, 4 runs (at most 128 atoms): from 93 s (1 face) to 7.1 min (13 faces) on 16 vCPUs, summing to 14 min.", "r²SCAN single point, 14 runs: from 21 s (66 atoms, 4 k-points, cell with vacuum) to 10 min (110 atoms, 48 k-points, cell with vacuum) on 16 vCPUs, summing to 42 min.", "r²SCAN single point, 2 runs: 47 s (22 atoms, 54 k-points) and 58 s (44 atoms, 4 k-points, cell with vacuum) on 4 vCPUs (Intel Xeon).", "r²SCAN single point, 3 runs: from 16 s (22 atoms, 54 k-points) to 37 s (22 atoms, 36 k-points) on 4 vCPUs, summing to 77 s.", "r²SCAN single point (44 atoms, 9 k-points, cell with vacuum): 3 s on one H100 GPU.", "r²SCAN relaxation in a fixed cell (44 atoms, 9 k-points, cell with vacuum, 6 steps): 21 s on 16 vCPUs (AMD EPYC).", "r²SCAN relaxation in a fixed cell, 3 runs (cell with vacuum): from 39 s (66 atoms, 9 k-points, 8 steps) to 99 s (110 atoms, 6 k-points, 7 steps) on 16 vCPUs (Intel Xeon), summing to 3.3 min.", "r²SCAN single point with band energies, 2 runs (9 k-points, cell with vacuum): 93 s (66 atoms, bands at 20 k-points) and 2.8 min (110 atoms, bands at 17 k-points) on 16 vCPUs (Intel Xeon).", "r²SCAN single point with band energies, 2 runs (22 atoms, bands at 1 k-point): 20 s (18 k-points) and 23 s (3×3×3 k-mesh) on 4 vCPUs (Intel Xeon).", "HSE06 single point with band energies (22 atoms, 18 k-points, bands at 5 k-points): 19 s on 16 vCPUs (AMD EPYC).", "HSE06 single point, 2 runs (4 k-points, cell with vacuum): 51 s (44 atoms) and 1.9 min (66 atoms) on 16 vCPUs (Intel Xeon).", "Together these used 18 vCPU-hours and 3 s of an H100.", "These runs were for 4 cuts of its faces together."]}}